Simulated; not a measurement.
{"formula": "Ba2SrZn3F12", "space_group": "R-3m", "property": "elastic stiffness", "method": {"name": "r²SCAN, from the stresses under strains of about 1% with the atoms relaxed, at 0 K", "program": "dft", "known_error": "In our tests of r²SCAN on semiconductors and insulators without moments, the bulk modulus was typically 6% from the measured one (167 crystals), and the shear modulus 4%, mostly too high (57)."}, "notes": ["The constants are the independent ones, in Voigt's notation, with x along a and y in the plane of a and b.", "The first three moduli are a polycrystal's, as Hill's means of Reuss's and Voigt's bounds, and they give the sound speeds and the Debye temperature. The hydrostatic bulk modulus is a single crystal's, in the limit of zero pressure. The minimum conductivity is Cahill's estimate of what vibrations alone would carry in the same solid fully disordered, at high temperature, and isn't the crystal's.", "An elastically stable crystal can still have unstable vibrations.", "The remaining notes are on the crystal's structure and ground state.", "The gap of a halide in r²SCAN is typically 25 to 35% too narrow, by our tests."], "structure": {"cell": {"a": 7.326, "c": 16.878}, "sites": [["Ba", "6c", 0, 0, 0.3885], ["Sr", "3a", 0, 0, 0], ["Zn", "9d", 0.5, 0, 0.5], ["F", "18h", 0.1363, 0.8637, 0.1372], ["F", "18h", 0.141, 0.859, 0.7153]], "relaxed_in": "r²SCAN", "starting_structure": "a calculated one from the Alexandria database"}, "values": {"bulk_modulus_GPa": 69.8, "shear_modulus_GPa": 21.5, "young_modulus_GPa": 58.6, "poisson_ratio": 0.36, "elastically_stable": true, "elastic_constants_GPa": {"C11": 101, "C12": 57.4, "C13": 50.0, "C33": 112, "C44": 19.6, "C14": 6.0}, "density_g_per_cm3": 4.99, "hydrostatic_bulk_modulus_GPa": 69.8, "bulk_modulus_bounds_GPa": [69.8, 69.8], "shear_modulus_bounds_GPa": [20.5, 22.6], "universal_anisotropy_index": 0.53, "bulk_over_shear_modulus": 3.24, "young_moduli_along_x_y_z_GPa": [59.1, 59.1, 80.0], "linear_compressibilities_along_x_y_z_per_TPa": [4.86, 4.86, 4.61], "longitudinal_sound_speed_km_per_s": 4.44, "transverse_sound_speed_km_per_s": 2.08, "mean_sound_speed_km_per_s": 2.34, "debye_temperature_K": 285, "minimum_lattice_thermal_conductivity_W_per_m_K": 0.8}, "ground_state": {"method": "r²SCAN", "program": "dft", "energy_above_hull_meV_per_atom": 70, "magnetic_order": "none"}, "run_times": {"this_property": ["r²SCAN relaxation in a fixed cell for the elastic constants, 5 runs (18 atoms, 4×4×4 k-mesh): from 8 s (2 steps) to 18 s (5 steps) on 16 vCPUs (AMD EPYC), summing to 72 s."]}}